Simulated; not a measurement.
{"film": "amorphous InGaZnO₄ of low density (5.53 g/cm³)", "defect": "an oxygen vacancy", "method": "Plane-wave PAW DFT in VASP 6.6.1, with the potentials In_d, Ga_d_GW, Zn, O and H, at 450 eV, in a periodic amorphous cell of about 72 metal atoms, made self-consistent at the one k-point (¼, ¼, ¼). Each run begins with a rough one in PBEsol, which in a charged cell gives a BRMIX warning, as it starts from neutral atoms. Every run is a single point at a structure that r²SCAN relaxed in our DFT code, in a cell that a learned potential had quenched. A defect's structure is a minimum from a search about one site. It needn't be the lowest there, nor its charge the stable one. The cell has one defect for about 100 O, and a uniform background cancels any charge. Its O are matched to the perfect film's by the least movement, which also names any vacant site, and a distance from the defect is from the nearest of that site and its H. r²SCAN and LAK are meta-GGAs, and HSE06 is a screened hybrid. A shift is a core electron's binding energy, as XPS sees it, less its element's mean in the perfect cell. An initial-state shift has no hole, and is that of the depth of r²SCAN's 1s level, for the metals too. A shift with the hole comes from the cost in total energy of taking an electron from one atom's O 1s, In 3d, Ga 2p or Zn 2p shell and out of the cell, while the valence electrons relax, without spin, and the atoms and the other core electrons are held. That cost less the 1s level's depth is set against its mean over eight O, or two atoms of that metal, drawn at random from the perfect cell, and the difference is added to the initial-state shift. A defect's cell is aligned with the perfect one on the levels of the half of the atoms that lie furthest from the defect. The atoms described are any hydroxyl's O, the nearest metal to any H on metal and, where electrons are trapped, the nearby metal or pair of metals whose spheres gain most s electrons in r²SCAN. Beside an H, those must also match the metals that hold the electrons in our DFT code. If that leaves no O or no metal, the most changed one is added, which is that within 4 Å whose 1s level the defect moves most, up or down. In, Ga and Zn count as bonded to O within 2.65, 2.35 and 2.5 Å, and to H within 2.45, 2.2 and 2.25, and H to O within 1.3.", "film's_making": "The film is modelled by 8 cubic, periodic and stoichiometric cells of 168 atoms, with no surface and no hydrogen of their own. A learned potential cooled each from a melt, at 10 K/ps from 1,900 to 700 K, in a swollen box that it then released, which left it less dense, with wider voids. r²SCAN relaxed the cells to zero pressure, though a cube keeps a shear stress of about 1 GPa, and aged them: it put a vacancy (neutral, and +2) or a proton at each O, or a hydride beside each metal atom, relaxed, undid that and relaxed again, and kept any form that was over 0.04 eV lower with no O–O or metal–metal bond. A wider search can still find lower ones. A sputtered or ALD film isn't made so, and its structure may differ.", "known_errors": "An initial-state shift can have the wrong sign beside a defect: in our first 450 or so defects, r²SCAN's hole added 0.4 to 1.0 eV at a hydroxyl, and took 0.3 to 1.0 eV from a metal with trapped electrons, 0.2 ± 0.1 from a hydride's metal and 0.1 ± 0.2 from an O beside a vacancy. Beside a charged defect that was alone, with no free carriers, the shifts would be roughly 0.2 eV higher for each positive charge and lower for each negative one, which can be 100% of them, and that isn't added. The few drawn atoms leave the zero of the shifts with a hole unsure by about 0.04 eV, or 8% of a shift of 0.5 eV. In five defects' cells, a cutoff of 600 eV or four k-points moved r²SCAN's shifts by at most 0.01 eV, or 2% of their mean size. Between gases, such shifts were within about 5% of those of PySCF with all electrons, though each metal had only two or three gases. No larger cell was tried, and no second code has repeated a film.", "lab_check": "Against hydroxyls' measured O 1s shifts in eight crystalline hydroxides and oxyhydroxides, r²SCAN's were 14% (0.16 eV) off on average, mostly too small, which passes our bar of 25%. LAK's and HSE06's were 12% off. In amorphous InGaZnO₄, ZnGa₂O₄ and ZnAl₂O₄, seven separations of O 1s from a metal's line, less the same in that metal's own oxide, were 92% (0.23 eV) off in r²SCAN, which misses that bar, though the sources themselves scatter by 0.1 to 0.3 eV. The shifts of metal–metal bonds in GaSe and InSe had the right sign and were 33% too small, but are too few for a test. No shift at a vacancy or a hydride was checked.", "series": "XPS shifts: oxygen vacancies in amorphous InGaZnO₄ of low density (5.53 g/cm³)", "cell": {"name": "cell 8, site 127", "atoms_with_no_defect": "In24 Ga24 Zn24 O96", "side_Å": 13.19, "film's_density_g/cm³": 5.53}, "charge": "+2", "metals_about_the_vacant_site_in_the_perfect_film": "In2Zn", "atoms_within_4_Å_of_the_defect_or_described_below,_by_their_numbers_in_this_cell,_xyz_in_Å": "the vacant site: 0.00 0.00 0.00; O 110: 1.99 1.78 0.18; Zn 67: 0.69 2.40 -1.20; In 8: 1.74 -2.28 0.07; O 120: 0.27 -2.59 1.47; O 91: 2.79 -0.82 -0.97; Zn 65: -1.70 -2.37 1.33; In 11: -0.89 0.38 3.17; O 114: -2.22 -0.91 2.39; O 78: -0.52 2.32 2.53; O 106: -2.77 1.75 -1.15; O 161: -0.49 3.47 -0.14; Ga 32: 3.46 0.79 -0.33; O 156: 0.67 -3.19 -1.48; O 138: -0.34 2.05 -2.93; Zn 48: -2.29 2.89 0.35; O 144: -0.53 -0.79 -3.59; O 164: 0.73 -0.65 3.62; Zn 50: -3.52 0.19 1.48; O 77: -3.73 -1.05 0.02", "atoms": [{"line": "O 1s of atom 114", "is": "the most changed O within 4 Å", "neighbours_(and_how_many_O_each_metal_has)": "Zn at 1.88 Å (3 O), Zn at 1.93 Å (4 O), In at 2.01 Å (4 O)", "from_the_defect_Å": 3.39, "in_the_perfect_film": "Zn at 1.87 Å (3 O), Zn at 1.90 Å (4 O), In at 2.07 Å (4 O)", "moved_from_there_Å": 0.14, "initial-state_shift_in_r²SCAN_eV": 0.04, "of_which_the_change_from_the_perfect_film_eV": 0.4, "shift_with_the_hole_eV": {"r²SCAN": -0.07, "LAK": -0.1, "HSE06": -0.08}}, {"line": "In 3d of atom 11", "is": "the most changed metal within 4 Å", "neighbours": "O at 1.97, 2.01, 2.07 and 2.20 Å; nearest metal Ga at 2.75 Å", "from_the_defect_Å": 3.32, "in_the_perfect_film": "O at 2.02, 2.04, 2.07 and 2.07 Å; nearest metal Zn at 3.15 Å", "moved_from_there_Å": 1.26, "initial-state_shift_in_r²SCAN_eV": 0.2, "of_which_the_change_from_the_perfect_film_eV": 0.46, "shift_with_the_hole_eV": {"r²SCAN": 0.2, "LAK": 0.15, "HSE06": 0.25}}], "other_atoms_within_4_Å": {"columns": "the atom (and its neighbours), its distance from the defect in Å, its initial-state shift in r²SCAN, and the change in that from the perfect film, in eV", "rows": ["O 110 (Ga2Zn) 2.67 0.33 0.24", "Zn 67 (4 O) 2.77 0.27 0.29", "In 8 (5 O) 2.87 0.10 0.18", "O 120 (In2Zn, was In3Zn) 3.00 -0.21 0.15", "O 91 (InGaZn) 3.06 0.13 0.09", "Zn 65 (3 O) 3.21 0.40 0.04", "O 78 (InGaZn) 3.47 -0.22 0.07", "O 106 (InGaZn) 3.48 -0.11 -0.02", "O 161 (GaZn2) 3.51 -0.56 0.04", "Ga 32 (4 O) 3.57 0.18 0.06", "O 156 (In3Zn) 3.58 0.51 0.11", "O 138 (In2GaZn) 3.59 0.12 0.09", "Zn 48 (4 O) 3.70 -0.45 -0.07", "O 144 (In3) 3.71 -0.45 0.07", "O 164 (In3) 3.75 -0.03 0.26", "Zn 50 (4 O) 3.82 0.34 0.08", "O 77 (In2Zn) 3.87 -0.05 0.01"]}, "initial-state_shifts_in_r²SCAN_of_the_cell's_95_O": {"mean_change_from_the_perfect_film_of_the_12_within_4_Å_eV": 0.13, "greatest_eV": {"here": 1.13, "at_the_same_sites_in_the_perfect_film": 1.15}, "number_over_+0.8_eV": {"here": 3, "at_the_same_sites_in_the_perfect_film": 2}}, "rough_addition_to_the_shifts_beside_the_defect_if_it_were_alone,_with_no_background_or_free_carriers,_as_a_point_charge_in_the_film's_calculated_static_permittivity_eV": 0.46, "mean_seconds_for_one_hole_on_16_vCPUs,_with_the_last_two_starting_from_r²SCAN's_orbitals": {"the start in PBEsol": 460, "r²SCAN": 632, "LAK": 654, "HSE06": 4368}, "run_times": ["r²SCAN ground state, with core levels and field gradients, in VASP, 2 runs (167 to 168 atoms): 569 to 925 s each on 16 vCPUs (AMD EPYC, Intel Xeon).", "single points with a core hole in r²SCAN, then LAK, then HSE06, in VASP, 2 runs (167 atoms): 3,982 to 8,248 s each on 16 vCPUs (AMD EPYC, Intel Xeon).", "LAK ground state, with core levels and field gradients, in VASP (167 atoms): 880 s on 16 vCPUs (Intel Xeon).", "HSE06 ground state, with core levels and field gradients, in VASP (167 atoms): 3,512 s on 16 vCPUs (AMD EPYC)."]}